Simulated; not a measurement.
{"formula": "SrCO3", "space_group": "Pnma", "property": "relaxed structure and ground state", "method": {"name": "vdW-DF-cx", "program": "VASP 6.6.1", "in_general": "The crystal is relaxed with density functional theory in VASP, a plane-wave PAW code, using vdW-DF-cx, a nonlocal van der Waals functional, with spin. DFT starts from a learned potential's guess (PET-MAD or PET-OMat) where that lies near the starting structure, and from the starting structure too where the guess goes far. A few collinear magnetic orders are tried wherever a moment survives, and the relaxation keeps the starting symmetry unless such an order lowers it. All this is at 0 K, for perfectly ordered crystals, without zero-point energy, spin–orbit coupling or a Hubbard U. VASP gives the energies, forces and stresses, and our own optimiser moves the atoms and the cell, with the stress corrected for the finite cutoff."}, "values": {"volume_Å3_per_atom": 12.79, "density_g_per_cm3": 3.83, "formation_energy_eV_per_atom": -2.398, "band_gap_eV": 4.48, "least_direct_gap_eV": 4.5, "magnetic_order": "none"}, "structure": {"cell": {"a": 5.945, "b": 5.118, "c": 8.404}, "sites": [["Sr", "4c", 0.243, 0.25, 0.0836], ["C", "4c", 0.0892, 0.25, 0.7407], ["O", "4c", 0.0998, 0.25, 0.5869], ["O", "8d", 0.0897, 0.0308, 0.8184]], "relaxed_in": "vdW-DF-cx", "starting_structure": "a measured one from the Crystallography Open Database", "before_relaxation": {"space_group": "Pnma", "cell": {"a": 6.02, "b": 5.093, "c": 8.376}, "sites": [["Sr", "4c", 0.2417, 0.25, 0.0841], ["C", "4c", 0.08, 0.25, 0.742], ["O", "4c", 0.095, 0.25, 0.587], ["O", "8d", 0.088, 0.031, 0.819]]}}, "measured": ["Measured at an unlisted temperature: a = 6.020 Å, b = 5.093 Å and c = 8.376 Å (Pannhorst and Löhn, Zeitschrift für Kristallographie 131, 455, 1970; COD 9008198). The relaxed volume is 0.4% smaller. In the measured cell, the relaxed fractional coordinates put every atom within 0.06 Å of its measured place."], "notes_on_the_results": {"notes": ["Relaxed SrCO₃: space group Pnma, 20 atoms in the primitive cell, 12.79 Å³ per atom, 3.83 g/cm³", "Neighbours: Sr has 9 O at 2.56 to 2.72 Å. C has 3 O (1 at 1.29 and 2 at 1.30 Å). O1 has 1 C at 1.29 Å and 3 Sr (1 at 2.56 and 2 at 2.72 Å). O2 has 1 C at 1.30 Å and 3 Sr (1 at 2.58, 1 at 2.64 and 1 at 2.66 Å). The shortest Sr–C distance is 3.02 Å.", "Formation energy: −2.398 eV per atom, from fcc Sr (space group Fm-3m), graphite (space group P6_3/mmc) and O₂ molecules.", "Magnetism: no moments survive from a start with parallel spins.", "Band gap (vdW-DF-cx): 4.48 eV, indirect, from the zone-boundary point k = (0.5, 0, 0) to Γ. The least direct gap is 4.50 eV, at Γ. Here k is in the reciprocal axes of the conventional cell."]}, "run_times": {"this_calculation": ["VASP, vdW-DF-cx single point, 2 runs (20 atoms): 95 s (24 k-points, spin-polarised, light settings) and 2.0 min (90 k-points) on 32 vCPUs (AMD EPYC).", "The learned potential PET-OMat, finite-difference Hessian to precondition DFT's relaxation (20 atoms): 14 s on 4 vCPUs (Intel Xeon).", "VASP, vdW-DF-cx relaxation (20 atoms, 24 k-points, 4 steps): 4.2 min on 32 vCPUs (AMD EPYC).", "VASP, vdW-DF-cx single point with band energies (20 atoms, 36 k-points, bands at 86 k-points): 3.0 min on 32 vCPUs (AMD EPYC).", "Together these used 5.7 vCPU-hours."]}}